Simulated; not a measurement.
{"formula": "ScVF7", "space_group": "Cmcm", "property": "band gap and magnetic moments under pressure", "method": {"name": "r²SCAN+U (U = 1 eV on V), from cells of slightly less and more volume with the shape and atoms relaxed, at 0 K", "program": "dft", "known_error": "In our tests of r²SCAN on nine mostly stiff crystals without moments, the gap's dE/d ln V was on average 1.0 eV from the measured one and its dE/dP 7 meV per GPa, though a soft crystal's error per GPa can be many times that, and those tests say nothing of a magnet's slopes."}, "notes": ["The remaining notes are on the crystal's structure and ground state.", "In our tests on five chlorides and bromides, the gap in r²SCAN with a U was up to 1.5 eV too narrow. We have tested no fluoride, whose gap may be several eV too narrow.", "r²SCAN+U can choose the wrong magnetic order, or give one to a crystal that really has none.", "A U can give moments to a compound with one d electron that really has none, as it does the metal SrVO₃, and VO₂, whose ions really pair."], "structure": {"cell": {"a": 5.653, "b": 15.289, "c": 5.296}, "sites": [["Sc", "4c", 0, 0.1009, 0.25], ["V", "4c", 0, 0.3652, 0.25], ["F", "4a", 0, 0, 0], ["F", "4c", 0, 0.2466, 0.25], ["F", "4c", 0, 0.4788, 0.25], ["F", "16h", 0.2359, 0.3624, 0.5007]], "relaxed_in": "r²SCAN+U (U = 1 eV on V)", "starting_structure": "a guess, made by putting other elements into another crystal's structure, and relaxing or resizing it with learned potentials"}, "values": {"gap_slope_with_pressure_meV_per_GPa": -14.3, "gap_slope_with_log_volume_eV": 1.24, "least_direct_gap_slope_with_log_volume_eV": 1.24, "log_moment_slope_with_log_volume": 0.19, "hydrostatic_bulk_modulus_GPa": 86.4}, "ground_state": {"method": "r²SCAN+U", "program": "dft", "energy_above_hull_meV_per_atom": 0, "band_gap_eV": 1.71, "magnetic_order": "antiferromagnetic"}, "notes_on_the_results": {"notes": ["With 2% less and more volume (steps of 0.02 in ln V), and the shape and atoms relaxed, in the same magnetic order, the pressure changes by +1.84 and −1.61 GPa, which is a bulk modulus of 86.4 GPa. Each 1% of volume changes a by 0.23%, b by 0.62% and c by 0.15%.", "The r²SCAN+U gap changes by −23 meV when squeezed and by +27 meV when stretched, so dE/d ln V is 1.24 eV and dE/dP is −14.3 meV per GPa.", "The gap stays direct, so the least direct gap has nearly the same slope.", "The integral of the spin density's size, which is 0.13 μB per atom, changes by −0.38% when squeezed and by +0.39% when stretched, so d ln m/d ln V is 0.19.", "The remaining notes are on the crystal's structure and ground state.", "The crystal's relaxation began in space group P2_1/m with 18 atoms in the primitive cell, and ended within 0.03 Å of the higher symmetry of space group Cmcm."]}, "run_times": {"this_property": ["r²SCAN+U relaxation in a fixed cell, 11 runs (36 atoms, 100 k-points, spin-polarised): from 58 s (1 step) to 4.2 min (7 steps) on 16 vCPUs (AMD EPYC), summing to 30 min.", "r²SCAN+U single point with band energies, 3 runs (36 atoms, 100 k-points, spin-polarised): from 73 s (bands at 56 k-points) to 81 s (bands at 83 k-points) on 16 vCPUs (AMD EPYC), summing to 3.8 min.", "Together these used 9.0 vCPU-hours."]}}